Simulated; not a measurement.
{"material": "amorphous SiO₂/largely crystalline HfO₂ with an oxide layer of 50% Na and 50% Tc, at 10.9×10¹⁴ cations/cm²", "family": "thinner and thicker dipole layers between amorphous silica and largely crystalline hafnia", "design": {"dopant": "Na", "codopant": "Tc", "share": 50, "cations": 12}, "added_cations_1e14_per_cm2": {"Na": 5.44, "Tc": 5.44}, "method": "Learned potentials made this structure. NEP89 quenched the two films, and PET-MAD relaxed them, and then, with every mass set to 25 u, melted the middle of the stack at 5000 K, held it at 3200 K for 4.5 ps, cooled it to 1400 K in 9 ps and then to 100 K, and relaxed it. r²SCAN at 500 eV (PAW, Γ point, dipole correction) then relaxed it for up to 12 steps, towards 0.12 eV/Å. Atoms tagged 0 stayed where the potentials put them, and those tagged 2 moved as one body. The undoped stacks' and crystalline oxides' values were calculated beforehand in the DFT code, with the same PAW files. A threshold shift is the vacuum step of a blank, which is the same stack with a layer of HfO₂, less this stack's. In trials with Tc alone, at eight cations a cell, no chain of bonds joined the silica to the hafnia in 8 of 11 cells. The shift of such a cell is that of two separate faces with the oxide between them, and not of a bonded gate stack. The blank's layer has as many cations as this one. What HSE06 adds to the blank is taken from a blank with eight. No cell was tested for whether bonds still join the silica to the hafnia.", "check_against_measurements": "At this dose the method failed its check. With La, Al and Y, mean shifts from the blank were 0.37 V off, where predicting no shift gives 0.29, though the three came out in the measured order. From the stack with no layer, which wasn't the check's zero, they were 0.20 V off. The measured values were interpolated or scaled from other doses, and the other elements and quantities are unchecked at this one. No measured shift was compared for Na. No measured shift was compared for Tc.", "limits": "There is no silicon channel, gate metal or fixed charge, and the layer was put at the interface by hand. The potentials have no explicit long-range electrostatics. PET-MAD's energies favour large dipoles more than r²SCAN's do, so it probably exaggerates differences between layers. The slab's free faces can set its gap. The melt's height is fixed by an assumed volume for each oxide, which the added thickness mostly repeats.", "note": "This is one small glass. Its step scatters from glass to glass by 0.6 to 1.2 V, depending on the layer, so only the mean of many is a prediction. A state's shares are as the DFT code divides it among the atoms, and another division would give other shares.", "zero_of_the_shifts": "The blank only adds HfO₂ to HfO₂, which should shift nothing, yet its vacuum step lies 0.41 ± 0.05 V from that of the stack with no layer, for an unknown cause. So the zero of these shifts is unsure by about that much, and those from the blank were mostly more negative than the measured ones.", "r2SCAN": {"vacuum_step_hafnia_less_silica_eV": -0.905, "slab_gap_eV": 1.496, "highest_filled_state_shares": {"O": 0.95, "Si": 0.0, "Hf": 0.05, "Tc": 0.0, "Na": 0.0}, "lowest_empty_state_shares": {"O": 0.47, "Si": 0.0, "Hf": 0.02, "Tc": 0.5, "Na": 0.01}, "threshold_shift_V": -0.163, "largest_force_left_eV_per_angstrom": 0.699, "dopants": {"Na": {"effective_coordination_number": 4.43, "oxygen_bond_angstrom": 2.384, "share_of_its_oxygens_on_Si": 0.29, "share_of_its_oxygens_on_Hf": 0.21}, "Tc": {"effective_coordination_number": 3.96, "oxygen_bond_angstrom": 1.726, "share_of_its_oxygens_on_Si": 0.0, "share_of_its_oxygens_on_Hf": 0.24}}, "Si_O_Si_bridges": 48, "oxygens_on_one_Si": 1, "O_O_bonds": 0}, "structure_from_the_learned_potentials": {"cell_angstrom": [10.5, 10.5, 32.0], "elements": "O O Si O Si O Si O O O O Si O Si O O Si O O O O O O Si O O O O Si O O O Si Si Si O O Si O O Si O Si O O Si Si O O Si O Si Si O Si Si O O O O O O O O O O O Si O O Si Si Hf O O Hf O Hf Hf O O O O O O Hf O Hf O O O O O Hf Hf O Hf Hf O O Hf Hf O O Hf Hf Hf O O Hf O Hf O O O O O O Hf Hf O O O Hf O Hf O O O O O O O O O O O O Hf O O O Hf Hf Tc O O O O O O Tc O Tc O O Tc Na Na O Na Tc Na O O O O O O O Na O O O Na O O O Tc O", "tags": "111000110001001010101111110011110111101001001100010100001011100110110101222222112212222211212222122111211211212111222212121211211121111121121121111111111111111111111111111111111111", "positions_angstrom": [[6.968, 2.489, 10.36], [3.398, 5.603, 9.858], [0.614, 6.256, 10.839], [10.055, 2.446, 8.966], [4.059, 4.326, 6.016], [10.076, 6.903, 7.808], [3.472, 6.334, 11.295], [6.062, 10.384, 10.709], [9.13, 8.247, 5.929], [6.52, 6.773, 7.771], [8.006, 0.011, 5.861], [4.642, 9.151, 10.694], [5.602, 4.932, 5.95], [1.937, 6.441, 5.708], [1.131, 7.37, 9.772], [5.473, 0.71, 6.598], [6.317, 5.428, 12.051], [7.048, 4.171, 8.003], [7.163, 6.876, 12.208], [9.766, 10.467, 7.714], [9.053, 0.315, 10.134], [5.629, 8.045, 9.926], [3.741, 9.717, 9.416], [3.051, 0.66, 9.393], [4.857, 3.522, 9.352], [9.783, 6.745, 11.624], [3.003, 5.303, 5.17], [2.064, 6.485, 7.333], [9.02, 0.026, 11.713], [7.895, 1.07, 12.294], [2.093, 3.371, 9.338], [6.819, 4.426, 13.153], [3.913, 1.186, 6.442], [8.38, 7.565, 11.352], [6.431, 3.785, 9.498], [4.088, 9.979, 12.086], [1.896, 6.025, 11.882], [9.46, 9.825, 6.224], [6.681, 5.045, 10.49], [7.665, 1.368, 8.056], [1.809, 9.397, 5.965], [8.132, 7.699, 9.753], [6.841, 5.403, 6.947], [6.835, 9.361, 7.974], [8.608, 9.014, 12.044], [0.566, 3.346, 9.871], [6.793, 7.977, 8.83], [0.389, 10.054, 5.44], [3.007, 0.001, 5.733], [3.935, 1.062, 12.014], [3.948, 2.685, 5.724], [3.452, 4.226, 9.044], [1.074, 7.456, 8.169], [0.328, 6.162, 5.403], [9.141, 1.09, 8.73], [9.542, 6.713, 6.281], [2.461, 1.447, 12.629], [3.537, 4.511, 7.497], [3.86, 1.569, 10.467], [5.34, 1.783, 12.485], [0.136, 4.892, 10.078], [3.166, 1.264, 7.888], [1.465, 8.93, 7.528], [0.492, 2.702, 11.378], [3.651, 7.887, 11.259], [2.218, 7.992, 5.203], [10.496, 0.348, 12.325], [6.511, 1.272, 11.381], [8.254, 5.712, 6.168], [1.57, 0.63, 10.155], [6.946, 0.243, 7.104], [1.172, 1.228, 11.641], [9.81, 8.768, 26.393], [2.806, 2.27, 24.824], [8.055, 4.674, 26.819], [8.058, 0.86, 25.304], [9.804, 2.273, 24.821], [4.557, 0.86, 25.307], [4.575, 10.326, 21.566], [6.066, 1.192, 21.117], [2.806, 7.518, 24.808], [1.058, 9.912, 26.825], [7.808, 1.026, 23.114], [8.061, 9.917, 26.825], [9.808, 4.991, 25.005], [6.308, 8.769, 26.397], [6.306, 10.245, 25.015], [1.06, 6.106, 25.287], [6.272, 6.181, 21.086], [10.257, 4.39, 18.171], [4.554, 9.916, 26.83], [1.058, 6.468, 23.172], [9.813, 7.519, 24.805], [2.808, 3.524, 26.406], [6.307, 3.527, 26.401], [8.056, 2.231, 26.777], [2.729, 2.639, 22.786], [9.806, 3.525, 26.403], [9.809, 10.245, 25.009], [4.515, 6.337, 23.016], [2.775, 7.784, 22.707], [9.902, 2.483, 19.479], [4.559, 2.229, 26.781], [4.59, 3.677, 22.502], [6.3, 7.665, 22.643], [1.058, 0.859, 25.303], [8.173, 5.273, 21.29], [9.941, 3.994, 20.833], [1.058, 7.47, 26.763], [9.828, 7.924, 22.714], [1.058, 4.668, 26.821], [4.392, 5.241, 21.198], [1.339, 1.103, 23.035], [6.242, 9.161, 21.105], [6.308, 4.992, 24.999], [8.061, 7.476, 26.759], [6.303, 2.271, 24.82], [2.81, 4.989, 25.007], [1.002, 5.125, 21.612], [8.058, 6.109, 25.285], [7.48, 1.683, 15.333], [4.559, 4.673, 26.821], [7.484, 3.726, 22.139], [2.808, 8.767, 26.395], [1.111, 8.93, 22.89], [7.886, 10.436, 21.48], [1.054, 2.226, 26.778], [1.262, 3.89, 23.065], [8.001, 8.82, 22.86], [4.852, 4.084, 16.802], [6.31, 7.522, 24.806], [2.692, 6.422, 21.158], [4.544, 8.858, 22.95], [9.879, 6.532, 21.222], [7.943, 4.637, 16.432], [7.791, 4.486, 19.223], [4.561, 7.475, 26.759], [9.814, 9.64, 21.293], [6.248, 2.389, 22.75], [2.808, 10.243, 25.012], [8.031, 6.329, 23.074], [4.5, 1.082, 23.197], [4.558, 6.108, 25.286], [1.166, 10.484, 21.444], [10.268, 7.802, 15.974], [4.811, 3.511, 19.711], [8.509, 1.332, 20.111], [0.443, 8.462, 17.412], [9.831, 0.241, 15.414], [6.337, 10.487, 17.499], [2.381, 3.157, 18.315], [4.425, 5.692, 17.166], [9.276, 2.039, 17.508], [3.372, 2.512, 19.506], [2.586, 3.886, 20.886], [3.838, 9.214, 17.244], [5.04, 10.141, 16.427], [6.852, 7.441, 14.557], [8.73, 3.322, 12.724], [0.856, 1.3, 19.893], [5.706, 2.958, 14.535], [8.717, 5.142, 17.852], [1.658, 6.061, 14.291], [5.682, 6.672, 16.578], [8.686, 6.81, 18.108], [0.757, 8.2, 14.645], [2.822, 9.3, 21.01], [2.989, 6.094, 16.317], [9.89, 2.899, 14.794], [8.652, 8.268, 15.672], [6.55, 1.836, 18.895], [3.111, 1.42, 21.099], [4.085, 1.1, 18.846], [4.668, 5.664, 12.192], [2.416, 8.172, 18.671], [5.608, 9.227, 15.104], [4.195, 5.94, 18.892], [10.324, 6.07, 16.024], [9.125, 1.724, 15.767], [4.416, 1.113, 15.82]]}, "structure_after_r2SCAN": {"cell_angstrom": [10.5, 10.5, 32.0], "elements": "O O Si O Si O Si O O O O Si O Si O O Si O O O O O O Si O O O O Si O O O Si Si Si O O Si O O Si O Si O O Si Si O O Si O Si Si O Si Si O O O O O O O O O O O Si O O Si Si Hf O O Hf O Hf Hf O O O O O O Hf O Hf O O O O O Hf Hf O Hf Hf O O Hf Hf O O Hf Hf Hf O O Hf O Hf O O O O O O Hf Hf O O O Hf O Hf O O O O O O O O O O O O Hf O O O Hf Hf Tc O O O O O O Tc O Tc O O Tc Na Na O Na Tc Na O O O O O O O Na O O O Na O O O Tc O", "tags": "111000110001001010101111110011110111101001001100010100001011100110110101222222112212222211212222122111211211212111222212121211211121111121121121111111111111111111111111111111111111", "positions_angstrom": [[7.014, 2.538, 10.356], [3.419, 5.624, 9.817], [0.627, 6.251, 10.838], [10.055, 2.446, 8.966], [4.059, 4.326, 6.016], [10.076, 6.903, 7.808], [3.483, 6.368, 11.241], [6.094, 10.418, 10.645], [9.13, 8.247, 5.929], [6.52, 6.773, 7.771], [8.006, 0.011, 5.861], [4.668, 9.164, 10.676], [5.602, 4.932, 5.95], [1.937, 6.441, 5.708], [1.132, 7.363, 9.769], [5.473, 0.71, 6.598], [6.324, 5.494, 12.025], [7.048, 4.171, 8.003], [7.193, 6.917, 12.167], [9.766, 10.467, 7.714], [9.079, 0.304, 10.126], [5.657, 8.041, 9.952], [3.78, 9.722, 9.39], [3.053, 0.645, 9.382], [4.861, 3.515, 9.37], [9.799, 6.765, 11.608], [3.003, 5.303, 5.17], [2.064, 6.485, 7.333], [9.035, 0.038, 11.705], [7.913, 1.088, 12.254], [2.105, 3.376, 9.331], [6.855, 4.455, 13.068], [3.913, 1.186, 6.442], [8.405, 7.582, 11.306], [6.431, 3.816, 9.496], [4.173, 9.979, 12.084], [1.926, 6.021, 11.846], [9.46, 9.825, 6.224], [6.67, 5.099, 10.457], [7.665, 1.368, 8.056], [1.809, 9.397, 5.965], [8.159, 7.722, 9.717], [6.841, 5.403, 6.947], [6.835, 9.361, 7.974], [8.619, 9.02, 12.043], [0.584, 3.336, 9.864], [6.793, 7.977, 8.83], [0.389, 10.054, 5.44], [3.007, 0.001, 5.733], [3.963, 1.056, 12.004], [3.948, 2.685, 5.724], [3.464, 4.227, 9.041], [1.074, 7.456, 8.169], [0.328, 6.162, 5.403], [9.141, 1.09, 8.73], [9.542, 6.713, 6.281], [2.483, 1.409, 12.618], [3.537, 4.511, 7.497], [3.844, 1.56, 10.46], [5.364, 1.806, 12.424], [0.132, 4.874, 10.105], [3.166, 1.264, 7.888], [1.465, 8.93, 7.528], [0.525, 2.672, 11.358], [3.622, 7.922, 11.204], [2.218, 7.992, 5.203], [10.508, 0.336, 12.33], [6.535, 1.289, 11.339], [8.254, 5.712, 6.168], [1.576, 0.591, 10.147], [6.946, 0.243, 7.104], [1.194, 1.197, 11.633], [9.794, 9.404, 25.623], [2.79, 2.907, 24.055], [8.039, 5.311, 26.05], [8.043, 1.496, 24.535], [9.789, 2.909, 24.052], [4.541, 1.496, 24.538], [4.564, 10.919, 20.798], [6.054, 1.801, 20.331], [2.791, 8.154, 24.038], [1.042, 10.548, 26.055], [7.793, 1.775, 22.29], [8.045, 10.553, 26.056], [9.793, 5.627, 24.236], [6.293, 9.405, 25.627], [6.291, 10.881, 24.246], [1.044, 6.742, 24.518], [6.265, 7.036, 20.344], [10.819, 5.502, 18.25], [4.539, 10.552, 26.061], [1.07, 7.114, 22.36], [9.797, 8.155, 24.036], [2.793, 4.16, 25.636], [6.292, 4.163, 25.631], [8.04, 2.867, 26.007], [2.556, 3.226, 22.02], [9.791, 4.161, 25.634], [9.794, 10.881, 24.24], [4.574, 6.939, 22.291], [2.825, 8.286, 21.906], [10.011, 3.254, 18.951], [4.544, 2.865, 26.012], [4.353, 4.238, 21.796], [6.305, 8.386, 21.918], [1.042, 1.496, 24.534], [8.087, 5.973, 20.587], [9.65, 4.577, 20.437], [1.042, 8.106, 25.994], [9.873, 8.587, 21.948], [1.043, 5.305, 26.052], [4.644, 5.764, 20.531], [1.187, 1.692, 22.292], [6.28, 9.821, 20.375], [6.292, 5.628, 24.23], [8.045, 8.112, 25.989], [6.288, 2.907, 24.051], [2.794, 5.625, 24.238], [0.933, 5.715, 20.828], [8.043, 6.745, 24.516], [7.933, 2.059, 15.014], [4.544, 5.309, 26.052], [6.704, 4.523, 20.758], [2.792, 9.403, 25.626], [1.172, 9.541, 22.134], [7.914, 11.106, 20.702], [1.038, 2.862, 26.008], [1.214, 4.592, 22.369], [8.046, 9.492, 22.113], [6.029, 4.381, 16.727], [6.294, 8.158, 24.037], [2.826, 6.789, 20.389], [4.534, 9.469, 22.199], [9.86, 7.192, 20.469], [9.153, 6.138, 15.866], [8.158, 5.997, 18.432], [4.546, 8.111, 25.989], [9.851, 10.281, 20.524], [6.126, 2.991, 21.951], [2.792, 10.88, 24.242], [8.003, 6.931, 22.35], [4.559, 1.676, 22.432], [4.543, 6.744, 24.517], [1.248, 11.029, 20.707], [11.593, 8.717, 15.517], [4.388, 3.876, 19.065], [8.626, 2.036, 19.381], [1.576, 9.704, 16.832], [10.552, 1.326, 15.599], [6.578, 11.238, 17.432], [2.249, 3.543, 17.305], [5.373, 5.967, 16.69], [9.363, 3.504, 17.005], [2.963, 2.897, 18.699], [2.082, 4.138, 20.024], [4.61, 9.279, 16.9], [5.628, 10.482, 16.202], [7.985, 8.001, 14.402], [8.717, 3.46, 12.279], [0.988, 1.978, 19.105], [5.856, 3.0, 14.357], [9.566, 6.482, 17.47], [2.322, 6.074, 14.161], [6.559, 7.062, 16.215], [9.773, 8.132, 17.684], [2.19, 8.844, 14.224], [2.863, 9.736, 20.253], [4.158, 5.97, 15.499], [10.063, 3.666, 14.221], [10.008, 9.042, 14.952], [6.545, 2.855, 18.393], [3.003, 1.832, 20.483], [3.687, 1.435, 18.177], [4.675, 5.716, 12.156], [3.021, 8.444, 18.315], [6.674, 9.724, 15.069], [4.671, 6.379, 18.241], [11.701, 7.04, 16.031], [9.489, 2.62, 15.434], [4.73, 1.195, 15.379]]}, "run_times": ["melt and quench of 2 cells with the learned potential PET-MAD, 64 runs (180 atoms): 3,535 to 6,091 s each on 4 vCPUs (AMD EPYC).", "r²SCAN relaxation, 128 runs (180 atoms): 208 to 1,401 s each on 16 vCPUs (AMD EPYC, Intel Xeon).", "HSE06 single point (180 atoms): 2,008 s on 16 vCPUs (AMD EPYC)."]}